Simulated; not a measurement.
{"formula": "BaAgCuS2", "space_group": "Cmme", "property": "refractive index and optical absorption", "method": {"name": "r²SCAN by independent particles, moved to HSE06's gap, without excitons, local fields, phonons or spin–orbit coupling", "program": "dft", "known_error": "In our tests on 54 crystals with direct gaps over 1.2 eV, it missed the refractive index measured below the gap by 3% on average, while Abbe numbers were about a quarter too high, and absorption near the edge was often only half the measured."}, "notes": ["The onsets share the error of HSE06's gap. In our tests on 80 compounds of Cu or Ag, HSE06 missed the measured gap by 0.35 eV on average, and was usually too narrow.", "Coordinates of k are in the reciprocal axes of the conventional cell.", "The remaining notes are on the crystal's structure and ground state.", "r²SCAN puts Cu's and Ag's filled d levels too high, so such a compound's gap is typically 0.6 to 1.1 eV too narrow, and can close."], "structure": {"cell": {"a": 5.902, "b": 13.689, "c": 5.451}, "sites": [["Ag", "4a", 0.25, 0, 0], ["Ba", "4g", 0, 0.25, 0.2448], ["Cu", "4d", 0, 0, 0.5], ["S", "8m", 0, 0.1258, 0.741]], "relaxed_in": "r²SCAN", "starting_structure": "a calculated one from the Alexandria database"}, "values": {"refractive_index_at_long_wavelengths": 2.53, "electronic_permittivity": 6.39, "refractive_index_at_589_nm": 2.74, "refractive_index_at_589_nm_by_polarisation": {"along a": 2.64, "along b": 2.89, "along c": 2.67}, "birefringence_at_long_wavelengths": 0.153, "birefringence_at_589_nm": 0.25, "abbe_number": null, "onset_of_direct_absorption_at_1_per_μm_eV": 2.61, "onset_above_band_gap_eV": 0.52, "onset_of_direct_absorption_at_10_per_μm_eV": 3.11, "direct_absorption_at_589_nm_per_μm": 0, "efficiency_of_an_ideal_solar_cell_0.5_μm_thick_by_direct_absorption_percent": 9.4}, "ground_state": {"method": "r²SCAN", "program": "dft", "energy_above_hull_meV_per_atom": 37, "magnetic_order": "none"}, "notes_on_the_results": {"notes": ["Every transition is moved up by 0.72 eV, which makes the least direct gap 2.42 eV, as in HSE06. The band gap in HSE06 is 2.09 eV, and without phonons nothing is absorbed between the two.", "The transition across r²SCAN's least direct gap, at the zone-boundary point k = (0, 0, 0.5), is weak: its Kane energy 2|p|²/m is 0.51 eV, as a mean over polarisations (0.00 along a, 1.5 along b and 0.00 along c). The first transition at that point whose mean Kane energy is 1 eV or more lies 1.10 eV higher.", "Some polarisation reaches 1 per μm at 2.44 eV, and at 2.95 eV all of them do, a spread of 0.51 eV. By axis, it is first reached at 2.66 eV along a, 2.44 eV along b and 2.95 eV along c.", "Up to 9 eV, the mean ε₂, smoothed, has peaks of 7.5 at 4.4 eV and 6.8 at 8.1 eV.", "The mean index rises by 0.2317 from 656 to 486 nm, for an Abbe number of 7.5, which doesn't count, since the crystal absorbs at or near those wavelengths.", "Sunlight (AM1.5G) offers 12.7 mA/cm² above the band gap of 2.09 eV, of which a film 500 nm thick on a mirror, with no reflection at its front, absorbs 5.8 by direct transitions. With only the radiative loss of a perfect absorber with that gap, a film's efficiency would be 9.4%. With so indirect a gap a real film also absorbs with a phonon's help, as silicon does, and could be far more efficient."]}, "run_times": {"this_property": ["HSE06 single point with band energies (10 atoms, 90 k-points, bands at 5 k-points): 29 s on 16 vCPUs (AMD EPYC).", "r²SCAN single point with independent-particle optics, 2 runs (10 atoms, 80 k-points): 19 s (1 k-point for the optics, 28 empty bands) and 4.7 min (52 empty bands) on 4 vCPUs (AMD EPYC).", "Together these used 28 vCPU-minutes."]}}